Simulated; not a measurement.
{"material": "amorphous Ge₃₁Sb₂₃As₈Te₃₈", "nominal_atomic_percent": {"As": 8.0, "Ge": 31.0, "Sb": 23.0, "Te": 38.0}, "how_its_cells_were_made": "A learned potential (a NEP) cooled 6 melts of about 100 atoms (starting temperature 1200 K) at 0.7 K/ps, under 0.3 GPa, and another, PET-MAD, annealed them. VASP, in r²SCAN+rVV10 without spin, then relaxed each glass's atoms and volume at 0 K. The melts were cooled under a load, which was chosen to bring six trial glasses near their measured densities. So fast a quench leaves more disorder than a real glass has, and the composition may really crystallise or unmix.", "cell": "Number 6 of 6. One cell's values scatter about the glass's.", "atoms_in_the_cell": {"As": 8, "Ge": 32, "Sb": 24, "Te": 39}, "structure": {"method": "A learned potential's quench, last relaxed in r²SCAN+rVV10 by our DFT code.", "cubic_cell_side_angstrom": 14.676, "positions_angstrom": {"As": [[14.05, 6.65, 2.28], [6.66, 14.57, 1.7], [6.85, 14.12, 13.95], [8.63, 10.57, 13.38], [7.7, 12.34, 2.19], [3.13, 3.34, 8.28], [10.0, 12.9, 1.57], [7.0, 2.84, 14.39]], "Ge": [[9.67, 7.08, 13.06], [1.11, 11.62, 5.1], [13.29, 0.87, 4.38], [11.95, 3.4, 13.07], [1.87, 12.58, 11.17], [10.77, 4.82, 9.22], [11.93, 6.99, 5.68], [13.63, 0.27, 12.56], [9.44, 10.79, 10.91], [7.88, 8.39, 14.2], [6.82, 7.4, 3.53], [0.47, 11.05, 2.78], [13.57, 9.11, 2.48], [10.94, 13.79, 8.11], [4.08, 11.98, 12.1], [9.87, 14.57, 14.25], [10.27, 10.69, 0.56], [8.31, 1.41, 10.83], [10.39, 0.0, 10.4], [12.52, 8.25, 9.07], [2.82, 8.09, 11.19], [5.59, 11.2, 10.39], [13.39, 4.88, 4.69], [9.56, 4.49, 1.98], [4.61, 10.0, 4.59], [3.67, 13.76, 7.9], [4.69, 14.26, 12.8], [4.75, 10.5, 13.93], [4.64, 12.5, 4.48], [7.62, 11.46, 7.36], [6.83, 11.76, 14.6], [5.99, 3.97, 3.22]], "Sb": [[4.63, 2.55, 6.24], [13.62, 13.81, 8.24], [6.7, 4.4, 6.97], [2.51, 0.33, 14.29], [8.2, 3.3, 4.74], [13.72, 12.98, 1.71], [1.83, 5.54, 7.13], [5.43, 8.05, 12.99], [5.55, 1.17, 10.82], [2.57, 13.87, 5.44], [9.18, 3.03, 12.79], [1.97, 6.31, 3.1], [4.63, 5.08, 9.66], [3.12, 4.95, 0.75], [11.86, 13.27, 4.27], [6.04, 0.45, 7.68], [13.35, 11.7, 6.26], [0.77, 12.77, 13.65], [14.3, 6.5, 14.27], [0.24, 4.36, 9.3], [14.52, 1.41, 6.71], [1.21, 11.14, 9.04], [0.51, 3.8, 0.47], [2.54, 10.76, 0.87]], "Te": [[11.56, 9.37, 4.12], [11.12, 8.71, 11.65], [3.92, 13.06, 1.98], [4.14, 2.56, 2.09], [9.17, 5.91, 4.34], [12.8, 3.64, 7.18], [0.61, 0.41, 2.75], [2.29, 9.33, 5.68], [11.92, 2.97, 3.46], [6.77, 8.86, 10.6], [3.71, 7.45, 8.38], [1.21, 3.8, 4.37], [9.06, 8.77, 1.9], [6.83, 9.08, 5.69], [11.29, 12.73, 11.9], [5.09, 3.37, 12.57], [2.05, 7.95, 14.13], [2.36, 0.21, 9.92], [2.31, 5.46, 11.38], [6.98, 13.51, 5.4], [13.03, 6.01, 10.62], [8.87, 1.39, 1.77], [4.08, 11.11, 8.21], [12.73, 9.87, 0.07], [12.29, 1.23, 0.07], [7.0, 5.25, 1.05], [4.92, 5.82, 4.78], [12.3, 1.83, 10.59], [0.94, 2.28, 12.7], [10.3, 11.24, 7.74], [10.12, 7.18, 7.94], [14.16, 7.81, 6.95], [8.7, 2.6, 8.47], [11.14, 5.77, 0.16], [8.73, 5.37, 11.25], [4.48, 8.87, 2.23], [10.16, 0.39, 6.02], [0.35, 9.08, 10.68], [7.41, 12.93, 9.82]]}}, "density": {"method": "The volume that VASP's r²SCAN+rVV10 gave after the learned potential's quench.", "known_error": "It was about 4% under the measured density in 32 chalcogenide glasses and films.", "g_per_cm3": 5.69}, "thermal_conductivity": {"method": "Calculated by the harmonic theory of Allen and Feldman, in r²SCAN+rVV10 without spin, by our plane-wave PAW DFT code. That relaxed the cell's atoms again at its volume, to 0.003 eV/Å, and found its force constants by perturbation theory, at 300 eV and Γ. They were interpolated to 4×4×4 wavevectors. The long-ranged forces of the Born charges are left out in this cell, where the filled and empty levels at that k-point, which may be a defect's, lie within 0.5 eV, and the levels there are smeared by 0.05 eV. A mode's diffusivity sums its couplings to the others by the heat flux, and we gave that sum's delta function a Gaussian's standard deviation of 0.31 meV, which is four spacings of the lower half of the modes. The modes have Bose–Einstein statistics, and the structure is frozen at every temperature. Anharmonicity, the long free paths of sound waves, any electrons' heat and a film's interfaces are left out.", "known_error": "It usually reads low, and it failed its check on changes. For about 35 chalcogenide glasses and films at room temperature, it gave a median of about 0.75 of the measured value, and 0.6 to 1.15 for eight in ten. Most bulk selenides read about 0.7, as did Ge₂Sb₂Te₅, the best-measured film, while one laboratory's films and two Te-rich glasses mostly read high. It followed the changes among bulk Ge–Ga–Se glasses, but among like tellurides it did worse than assuming none. Other temperatures are unchecked, and many such glasses soften or crystallise below 600 K.", "at_300_k_w_per_m_k": 0.166, "along_x_y_and_z_at_300_k_w_per_m_k": [0.168, 0.161, 0.171], "by_temperature_w_per_m_k": {"100 K": 0.155, "150 K": 0.162, "200 K": 0.164, "250 K": 0.166, "300 K": 0.166, "400 K": 0.167, "500 K": 0.167, "600 K": 0.168}}, "run_times": ["r²SCAN+rVV10 relaxation, perturbation theory and Allen–Feldman sums in our DFT code (103 atoms): 3,084 s on 16 vCPUs (AMD EPYC)."]}